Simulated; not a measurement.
{"formula": "Ir3Zn5", "space_group": "Cmmm", "property": "Bader charges", "method": {"name": "r²SCAN, with Bader's analysis of the density", "program": "our DFT code", "known_error": "In our tests on over 100 crystals, our DFT code's and VASP's mean charges of an element differed by 0.01 e in the median, and by about 0.3 e at most, in perchlorates, where our DFT code's match a calculation with all the electrons."}, "notes": ["Sites are numbered by element in the order of the structure's list, and are given only where an element's atoms differ by 0.05 e or more.", "A Bader charge is not an oxidation state: in a salt it's usually smaller, and in an alloy it also counts how the atoms share the space.", "Our own script averages the atoms' charges, and gives any maximum of the density on a bond between two like atoms of a non-metal or metalloid to those atoms.", "Electrons between the atoms, as in an electride, count as an atom's unless the density has a maximum there.", "The values leave out spin–orbit coupling."], "values": {"mean_charges_e": {"Ir": -0.79, "Zn": 0.47}, "charges_of_unlike_sites_e": {"Zn1": 0.36, "Zn2": 0.49, "Zn3": 0.51}, "mean_basin_volumes_Å3": {"Ir": 18.6, "Zn": 10.7}}, "structure": {"cell": {"a": 7.227, "b": 7.559, "c": 4.002}, "sites": [["Ir", "2a", 0, 0, 0], ["Ir", "4j", 0, 0.2821, 0.5], ["Zn", "2b", 0.5, 0, 0], ["Zn", "4e", 0.25, 0.25, 0], ["Zn", "4h", 0.2223, 0, 0.5]], "relaxed_in": "r²SCAN", "starting_structure": "a calculated one from the Alexandria database"}, "ground_state": {"method": "r²SCAN", "program": "our DFT code", "energy_above_hull_meV_per_atom": 49, "magnetic_order": "none"}, "run_times": {"this_property": ["Our DFT code, r²SCAN single point with Bader charges (8 atoms, 800 k-points): 38 s on 4 vCPUs (AMD EPYC)."]}}